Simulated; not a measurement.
{"property": "adsorption energy", "adsorbate": "RuCp2", "adsorbate_name": "bis(cyclopentadienyl)ruthenium", "adsorbate_formula": "C10H10Ru", "surface": "bare TaC(100)", "series": ["Adsorption of RuCp2 on the bare (100) faces of cubic nitrides and carbides, changing the compound"], "definition": "The energy of the slab with one adsorbate, less those of the relaxed clean slab and the free adsorbate, so that a negative one means binding. It has no zero-point, thermal or spin–orbit term.", "method": "Plane-wave PAW DFT, with a dipole correction and Gaussian smearing of 0.2 eV, extrapolated to none. r²SCAN+rVV10 relaxed the slabs at a cutoff of 570 eV with a shifted 3×3 mesh, and their energies are single points with a shifted 4×4 mesh. rev-vdW-DF2 and vdW-DF2 each relaxed the lowest structure and its references again, with no search of its own (so a looser form may be lower in it) and with the slab scaled to its own lattice, at 510 eV (570 for vdW-DF2). The free adsorbate is in a box, at Γ with 0.01 eV of smearing, relaxed from a conformer that the learned potential OrbMol chose. The DFT code's cutoffs are the middle of a smooth edge, and its single points have its search for lower electronic states. The slab's runs have no spin, and that with the adsorbate was tested for a magnetic state.", "slab": "The slab was cut from the bulk crystal, with 4 atomic layers. The lowest 2 are held at the bulk's places. Its cell has 52 Ta and 52 C, and one adsorbate on one side, which is 0.78 per nm².", "search": "The learned potential PET-MAD with D3 and another learned potential proposed poses from 240 starts and 48 further moves. DFT took a few steps in 14 trials, and went on to relax 5. The search was for the whole molecule, and didn't look for its reactions, whose products may lie much lower. A further search with PET-MAD, from 80 more starts, let the molecule's ligands slip on its metal, and DFT's trials include its best whole poses. Starts were put in contact, so a barrier may lie between the gas and a structure here.", "known_errors": "Against 5 measured energies of small molecules on RuO₂, IrO₂ and TiN, r²SCAN+rVV10 failed our check. It missed them by 0.47 eV on average (41% of their mean), mostly binding too strongly. The other methods' errors in the energies were 31% in rev-vdW-DF2, 17% in vdW-DF2 and 36% in RPBE. None of those adsorbates had Ru. Against the RPA on its own structures, on Cu, Ru, Mo and TiN, r²SCAN+rVV10 bound molecules more strongly by 0.42 eV on average (44%, in 38 cases), and atoms and radicals by 0.45 eV (12%, in 17). rev-vdW-DF2 did so by 21% and 13%. In 70 random cases, two searches that were at least as thorough as this one differed by over 0.05 eV in five (by up to 1.2 eV, or about 50%), and in a sixth only one of them found a minimum with the molecule whole. So a lower structure is missed in a few per cent or more. In 25 cases, 1.3 to 2 times the area moved the energy by 0.02 eV on average (1%), and 0.19 at most. On ten metallic faces two more held layers moved CO's and O's energies by 0.06 eV on average (2%), and by 0.13 at most.", "notes": ["A ligand has slipped or loosened, so that 6 of the molecule's 10 Ru–C bonds are still near a normal length."], "doubts": ["Some of these results are doubtful; see the notes after them."], "adsorption_energy_eV": {"r²SCAN+rVV10": -1.03, "rev-vdW-DF2": -0.9, "vdW-DF2": -0.55}, "agreement": "The 3 functionals agree on the sign. They span 0.48 eV, or 47% of r²SCAN+rVV10's value.", "in_r²SCAN+rVV10": {"geometry": {"about": "A bond here is a distance within 0.4 Å of the sum of two covalent radii, or 0.3 Å with H.", "binding": "Its Ru is bonded to 1 C and 1 Ta of the surface; 1 of its H is bonded to 1 Ta of the surface; 2 of its C are each bonded to 1 Ta of the surface. Within the adsorbate 4 Ru–C bonds opened.", "bonds_to_the_surface": {"adsorbate Ru (which had bonds to 10 C) to surface Ta (which had 5 C among its neighbours)": {"ang": [2.77], "bond_index_ICOBI": [0.43]}, "adsorbate Ru (which had bonds to 10 C) to surface C (which had bonds to 5 Ta)": {"ang": [2.02], "bond_index_ICOBI": [0.56]}, "adsorbate H (which had bonds to 1 C) to surface Ta (which had 5 C among its neighbours)": {"ang": [1.97], "bond_index_ICOBI": [0.13]}, "adsorbate C (which had bonds to 2 C, 1 H and 1 Ru) to surface Ta (which had 5 C among its neighbours)": {"ang": [2.44, 2.74], "bond_index_ICOBI": [0.3, 0.15]}}, "height_of_its_lowest_Ru_over_the_outermost_C_and_Ta_ang": 1.97, "its_most_changed_bonds_free_and_adsorbed_ang": {"Ru–C": [[2.177, 4.011], [2.178, 4.008], [2.177, 3.094], [2.178, 3.088]], "C–C": [[1.429, 1.356], [1.429, 1.356], [1.429, 1.49], [1.429, 1.49]], "C–H": [[1.079, 1.146], [1.079, 1.09], [1.079, 1.082], [1.079, 1.082]]}, "largest_move_in_the_slab_but_for_H_ang": {"Ta": 0.19}, "shortest_distance_to_its_periodic_images_ang": 5.44}, "parts_of_the_energy_eV": {"straining_the_slab": 0.61, "straining_the_adsorbate": 4.88, "between_its_periodic_images_without_the_slab": -0.01, "joining_the_two_in_those_shapes": -6.51}, "rVV10's_term_within_the_whole_eV": -0.87, "bader_charges_e": {"net_on_the_adsorbate's_atoms": -0.45, "at_its_closest_bonds_before_and_after": {"adsorbate Ru (which had bonds to 10 C)": [0.67, 0.3], "surface C (which had bonds to 5 Ta)": [-1.88, -1.79], "adsorbate H (which had bonds to 1 C)": [0.04, -0.02], "adsorbate C (which had bonds to 2 C, 1 H and 1 Ru)": [-0.11, -0.31]}}, "dipole_of_the_free_adsorbate_debye": 0.0, "work_function_clean_and_covered_eV": [3.62, 3.41], "d_band_centre_of_the_clean_site_from_the_fermi_level_eV": {"Ta": 0.38}, "other_relaxed_structures": [{"binding": "Its C is near enough to the surface's Ta for a long or partial bond.", "closest_bonds": ["adsorbate C (which had bonds to 2 C, 1 H and 1 Ru) to surface Ta (which had 5 C among its neighbours), 2.96 Å"], "energy_from_the_same_zero_eV": -0.77}], "structure": {"about": "In Å, from the slab's nearest atom, with z along the outward normal.", "cell_ang": [[11.354, 0.0, 0.0], [0.0, 11.354, 0.0], [0.0, 0.0, 28.0]], "adsorbate": ["Ru 0.39 -2.00 1.88", "C 1.11 0.67 3.27", "C 0.61 1.06 4.47", "C -0.82 0.79 4.50", "C -1.19 0.24 3.32", "C 0.01 0.10 2.44", "H 2.13 0.76 2.92", "H 1.17 1.50 5.28", "H -1.47 1.00 5.33", "H -2.18 -0.06 3.00", "H -0.17 0.96 1.71", "C 1.16 -2.34 3.97", "C 1.81 -3.26 3.13", "C 0.81 -4.13 2.57", "C -0.46 -3.72 3.10", "C -0.25 -2.62 3.96", "H 1.63 -1.55 4.54", "H 2.87 -3.34 2.95", "H 1.01 -5.10 2.11", "H -1.41 -4.21 2.89", "H -1.00 -2.09 4.50"], "nearest_atoms_of_the_slab": ["Ta 0.00 0.00 0.00", "C 0.43 -2.17 -0.13", "C -0.45 2.23 -0.06", "Ta 0.88 -4.41 -0.15", "C 1.30 -6.53 -0.01", "C -1.32 -4.78 -0.01", "C 2.19 0.49 -0.04", "C -2.21 -0.39 -0.03", "C 3.05 -3.91 -0.01", "Ta -1.80 -2.60 -0.11", "Ta 2.66 -1.71 -0.11", "Ta 1.75 2.66 -0.20", "Ta -2.64 1.78 -0.19", "Ta -0.90 -6.97 -0.19", "Ta 3.51 -6.09 -0.19", "Ta 4.37 0.92 -0.19", "Ta -3.51 -5.22 -0.18"]}}, "as_the_other_functionals_relaxed_it": {"rev-vdW-DF2": {"lattice_longer_by_percent": 0.2, "binding": "Its Ru is bonded to 1 C of the surface; 1 of its H is bonded to 1 Ta of the surface; 2 of its C are each bonded to 1 Ta of the surface. Within the adsorbate 4 Ru–C bonds opened.", "bond_from_its_Ru_to_C_ang": 2.02}, "vdW-DF2": {"lattice_longer_by_percent": 2.3, "binding": "Its Ru is bonded to 1 C and 1 Ta of the surface; 1 of its H is bonded to 1 Ta of the surface; 1 of its C is bonded to 1 Ta of the surface. Within the adsorbate 4 Ru–C bonds opened.", "bond_from_its_Ru_to_Ta_ang": 2.81}}, "orbital_levels_from_the_vacuum_eV": {"about": "An empty level within 1.2 eV of the vacuum is left out.", "r²SCAN+rVV10": {"free_adsorbate": {"highest_filled": -4.82}}}, "notes_on_the_results": {"doubts": ["It counts as whole, but has 4 Ru–C bonds stretched by over 18%, and so has gone part of the way to a reaction."]}, "runs_below": "They are those on the slab with its adsorbate, and any that ran out of memory. The references' had like inputs, and are left out with their warnings. The first steps were stopped after six on purpose, which the DFT code can call a failure.", "run_times": ["run in the DFT code that needed more memory, 15 runs: 198 to 434 s each on 8 vCPUs (AMD EPYC, Intel Xeon).", "relaxations with a learned potential, and not DFT (125 atoms): 36 s on one shared H100.", "search for poses with the learned potential PET-MAD-S 1.6.0 and D3, 2 runs (125 atoms): 1,069 to 1,135 s each on 16 vCPUs (Intel Xeon).", "r²SCAN+rVV10 first steps from several poses in the DFT code, 4 runs (125 atoms): 1,235 to 2,882 s each on 16 vCPUs (AMD EPYC, Intel Xeon).", "r²SCAN+rVV10 relaxation, 5 runs (125 atoms): 171 to 1,850 s each on 16 vCPUs (AMD EPYC, Intel Xeon).", "r²SCAN+rVV10 single point (125 atoms): 3,604 s on 32 vCPUs (Intel Xeon).", "r²SCAN+rVV10 single point (125 atoms): 1,034 s on 16 vCPUs (Intel Xeon).", "run in the DFT code that needed more memory: 1,118 s on 16 vCPUs (AMD EPYC).", "rev-vdW-DF2 relaxation (125 atoms): 429 s on 16 vCPUs (Intel Xeon).", "rev-vdW-DF2 single point (125 atoms): 364 s on 16 vCPUs (Intel Xeon).", "vdW-DF2 relaxation (125 atoms): 1,914 s on 16 vCPUs (Intel Xeon).", "vdW-DF2 single point (125 atoms): 889 s on 16 vCPUs (Intel Xeon)."]}